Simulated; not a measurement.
{"formula": "BaFeO3", "space_group": "Pm-3m", "property": "vacancy", "of": {"defect": "Ba vacancy", "charge": 0}, "method": {"name": "r²SCAN+U (U = 2.5 eV on Fe) supercell, relaxed in a fixed cell", "program": "dft", "known_error": ""}, "notes": ["The remaining notes are on the crystal's structure and ground state.", "r²SCAN+U can choose the wrong magnetic order, or give one to a crystal that really has none."], "caution": "The crystal's structure or ground state is in some doubt; see the notes after the results.", "structure": {"cell": {"a": 3.962}, "sites": [["Ba", "1a", 0, 0, 0], ["Fe", "1b", 0.5, 0.5, 0.5], ["O", "3c", 0, 0.5, 0.5]], "relaxed_in": "r²SCAN+U (U = 2.5 eV on Fe)", "starting_structure": "a calculated one from the Materials Project"}, "values": {"formation_energy_with_its_atom_put_in_its_element_eV": null, "element_as": null, "change_of_net_moment_muB": null}, "ground_state": {"method": "r²SCAN+U", "program": "dft", "energy_above_hull_meV_per_atom": 48, "magnetic_order": "ferromagnetic"}, "notes_on_the_results": {"notes": ["Its energy isn't settled. One Fe lies 6.6 Å away, about as far as the supercell reaches, yet its bond to one O, which is 4.9 Å from the defect, goes from 2.03 to 2.64 Å. So the distortion may be that of the defect and its copies together, and a lone one's may differ. In a supercell of 60 atoms that repeats every 9.7 Å, the calculation gave 9.66 eV for the vacancy, against bcc Ba (space group Im-3m). The cell's net moment changed by −0.30 μB. A lone vacancy's energy in this crystal may be very different, so nothing here counts as a value. A learned potential (PET-OMat) gave DFT its first guess.", "The remaining notes are on the crystal's structure and ground state.", "The crystal lies 48 meV per atom above another structure of this formula, in space group R3m.", "The Fe ions lie on a symmetry axis and, by a rough count from the net moment, may have their d level partly filled, and no run started from a Jahn–Teller distortion that alternates from ion to ion. So r²SCAN+U could have missed a gap that needs such a distortion, or an order of the orbitals or charges.", "The crystal comes out as a metal with its U, which suits insulators: a U favours moments, and an order of charges or orbitals that would open a gap can be missed."]}, "run_times": {"this_property": ["The learned potential PET-OMat, relaxations of a supercell with a vacancy (59 atoms, 1 defect position): 42 s on 16 vCPUs (AMD EPYC).", "r²SCAN+U relaxation in a fixed cell, 3 runs (3×3×3 k-mesh, spin-polarised): from 60 s (59 atoms, 4 steps) to 5.6 min (59 atoms, 16 steps) on 16 vCPUs (AMD EPYC), summing to 10 min.", "r²SCAN+U single point, 2 runs (5 atoms, spin-polarised): 16 s (324 k-points) and 57 s (2,304 k-points) on 4 vCPUs (AMD EPYC).", "r²SCAN+U single point, 3 runs (spin-polarised): from 91 s (59 atoms, 3×3×3 k-mesh) to 10 min (60 atoms, 192 k-points) on 16 vCPUs (AMD EPYC), summing to 20 min.", "Together these used 8.2 vCPU-hours.", "Its runs, timed or not, include those on the perfect crystal, but not any shared ones behind its element's energy."]}}